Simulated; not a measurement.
{"formula": "AcNpN2I", "space_group": "P2_1/m", "property": "relaxed structure and formation energy", "method": {"name": "r²SCAN+rVV10", "program": "dft", "known_error": "On compounds of Pa to Cm in our tests, with or without rVV10, it missed over 50 measured formation enthalpies by 0.07 to 0.08 eV per atom and 147 volumes by 2.2% on average."}, "notes": ["A learned potential took the relaxation's first steps, and DFT finished it. No distortion of lower symmetry was looked for, except any that an order of spins or orbitals brings, so the crystal may be unstable against one.", "The values with spin–orbit coupling rest on a further run, with no atom moved and the spins started along c. All the others leave it out. With Pa to Cm we haven't tested the coupling's effect on the formation energy against measurement, and it can differ much between functionals and between programs.", "The hull is built from a list of measured and predicted phases of these elements, in the same method. Most of those were relaxed by a learned potential and then loosely by DFT, which in a few left the potential's cell as it was.", "In our tests the cohesive energies of Th to Cm missed by up to 1 eV per atom.", "A label such as N1 counts that element's sites, in the structure's order.", "Our list of phases has no other structure of this formula, so none was compared.", "A partly filled 5f shell has several states in r²SCAN, and a calculation can end in one that is up to 0.1 eV per atom above the lowest, with another gap and another ranking of the magnetic orders.", "The moments on neptunium are the spins alone, without the orbital moment, which opposes the spin and is usually as large or larger. The real moments on neptunium, and their order, may be quite different, or they may vanish.", "Actinium and neptunium have no stable isotopes, so this crystal is radioactive.", "Its gap is called direct or indirect in the zone of the magnetic cell, which is twice as large as the crystal's primitive cell and folds its bands. r²SCAN puts the filled 5f levels of neptunium too high and the empty ones too low, so the real gap may be much wider than r²SCAN's, as it was by 1.5 to 2 eV in our tests of three dioxides.", "With spin–orbit coupling a gap in r²SCAN+rVV10 is usually too narrow, so it needn't be nearer the real one than the gap without.", "r²SCAN+rVV10 can choose the wrong magnetic order, or give one to a crystal that really has none."], "structure": {"cell": {"a": 7.577, "b": 4.225, "c": 8.218, "beta": 106.36}, "sites": [["Ac", "2e", 0.1735, 0.25, 0.4237], ["Np", "2e", 0.1291, 0.25, 0.9072], ["N", "2e", 0.9906, 0.25, 0.1076], ["N", "2e", 0.9993, 0.25, 0.642], ["I", "2e", 0.5444, 0.25, 0.2341]], "relaxed_in": "r²SCAN+rVV10", "before_relaxation": {"source": "a calculated one from the Alexandria database", "space_group": "P2_1/m", "cell": {"a": 7.727, "b": 4.236, "c": 8.159, "beta": 106.25}, "sites": [["Ac", "2e", 0.1698, 0.25, 0.4213], ["Np", "2e", 0.1296, 0.25, 0.91], ["N", "2e", 0.9759, 0.25, 0.0997], ["N", "2e", 0.9997, 0.25, 0.6448], ["I", "2e", 0.5429, 0.25, 0.2392]]}}, "values": {"formation_energy_eV_per_atom": -1.683, "energy_above_hull_meV_per_atom": 3, "cohesive_energy_eV_per_atom": 5.64, "band_gap_eV": 0.45, "gap_is_direct": false, "least_direct_gap_eV": 0.61, "density_g_per_cm3": 8.14, "volume_Å3_per_atom": 25.24, "magnetic_order": "antiferromagnetic", "kind_of_order_is_decided_in_this_method": true, "net_moment_μB_per_formula_unit": 0.0, "formation_energy_with_spin_orbit_eV_per_atom": -1.674, "band_gap_with_spin_orbit_eV": 0.35, "dimensions_of_bonding": 3, "is_polar": false, "nearest_neighbours_Å": {"Np–N": 2.12, "Ac–N": 2.46, "Np–I": 3.51}, "neighbours": {"Ac": "4 N (2 at 2.46, 1 at 2.51 and 1 at 2.58 Å), 3 I (1 at 3.58 and 2 at 3.68 Å) and 2 Np at 3.69 Å", "Np": "4 N (1 at 2.12, 1 at 2.19 and 2 at 2.29 Å), 2 Np at 3.51 Å, 3 I (1 at 3.51 and 2 at 3.68 Å) and 2 Ac at 3.69 Å", "N1": "3 Np (1 at 2.19 and 2 at 2.29 Å) and 1 Ac at 2.58 Å", "N2": "1 Np at 2.12 Å and 3 Ac (2 at 2.46 and 1 at 2.51 Å)", "I": "3 Np (1 at 3.51 and 2 at 3.68 Å) and 3 Ac (1 at 3.58 and 2 at 3.68 Å)"}, "shortest_distances_of_other_pairs_Å": {"Ac–Ac": 3.85}, "lowest_mixture_of_other_formulas": [{"formula": "Ac2NI3", "space_group": "P-1", "share_of_atoms": 0.4, "formation_energy_eV_per_atom": -1.838, "structure_is_by_analogy": true}, {"formula": "AcNpN3", "space_group": "R-3c", "share_of_atoms": 0.333, "formation_energy_eV_per_atom": -1.597, "structure_is_by_analogy": true}, {"formula": "NpN", "space_group": "Fm-3m", "share_of_atoms": 0.267, "formation_energy_eV_per_atom": -1.567, "structure_is_from": "the Materials Project"}], "energy_above_that_mixture_meV_per_atom": 3}, "notes_on_the_results": {"notes": ["Through its 4 N and 3 I, Ac shares a face with 1 Np, edges with 6 Ac and 3 Np, and corners with 6 Np. Through its 4 N and 3 I, Np shares a face with 1 Ac, edges with 3 Ac and 6 Np, and corners with 6 Ac.", "The formation energy is relative to fcc Ac, α-Np, N₂ molecules and solid I₂.", "Spin–orbit coupling changes the gap by at most a third, and on average narrows the direct gaps by under a third of the least one, so the bands are taken not to be inverted by it."]}, "run_times": {"relaxation_and_ground_state": ["The learned potential PET-OMat, first guess at the structure, which DFT may not use (10 atoms): 9 s on 4 vCPUs (AMD EPYC).", "r²SCAN+rVV10 single point, 7 runs (10 atoms): from 48 s (50 k-points, light settings) to 1.7 min (50 k-points, spin-polarised, light settings) on 4 vCPUs (Intel Xeon), summing to 8.8 min.", "r²SCAN+rVV10 single point, 13 runs (spin-polarised): from 36 s (20 atoms, 30 k-points, light settings) to 13 min (40 atoms, 48 k-points) on 16 vCPUs (Intel Xeon), summing to 32 min.", "r²SCAN+rVV10 relaxation, 2 runs (spin-polarised): 3.4 min (10 atoms, 72 k-points, 9 steps) and 56 min (40 atoms, 24 k-points, 10 steps) on 16 vCPUs (Intel Xeon).", "r²SCAN+rVV10 single point with band energies, 4 runs (20 atoms, spin-polarised): from 1.8 min (24 k-points, bands at 17 k-points) to 4.2 min (96 k-points, bands at 15 k-points) on 16 vCPUs (Intel Xeon), summing to 12 min.", "r²SCAN+rVV10+SOC single point with band energies, 2 runs (20 atoms, 24 k-points): 14 min (bands at 17 k-points) and 70 min (with a search for the band edges over many further k-points) on 16 vCPUs (Intel Xeon).", "Together these used 51 vCPU-hours."]}}